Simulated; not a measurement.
{"formula": "Tl2Hg2PdCl8", "space_group": "C2/m", "property": "effective masses", "method": {"name": "r²SCAN+rVV10 without spin–orbit coupling or phonons, as the bare bands' conductivity masses, averaged over each edge's carriers at 300 K", "program": "The DFT code and BoltzTraP2 26.3.1"}, "notes": ["A carrier's mass is the harmonic mean over directions.", "The distance to the next band is the least at one k-point, among the states within 0.1 eV of the edge.", "Values are capped at 50 mₑ. A heavier mass is only rough, and the interpolation's noise can make it far too light.", "Coordinates of k are in the reciprocal axes of the conventional cell.", "The remaining notes are on the crystal's structure and ground state.", "In our tests on compounds of Rh, Ir, Pd, Pt or Au with oxygen or a halogen, the gap in r²SCAN+rVV10 was typically 30 to 50% narrower than HSE06's, which may itself be too wide."], "caution": "Some of these results are doubtful; see the notes after them.", "values": {"electron_mass_mₑ": 2.4, "electron_masses_by_direction_mₑ": {"along b": 0.86, "at 13° from the normal to the bc plane": 18, "at 13° from c": "over 50"}, "electron_density_of_states_mass_mₑ": 7.4, "effective_density_of_conduction_states_at_300_K_per_cm3": 5e+20, "conduction_bottom_at": "near k = (0, 0.48, 0.47)", "distance_to_the_next_conduction_band_eV": 0.91, "hole_mass_mₑ": 3.0, "hole_masses_by_direction_mₑ": {"at 3° from a": 1.3, "along b": 7.9, "at 3° from the normal to the ab plane": 9.3}, "hole_density_of_states_mass_mₑ": 4.5, "effective_density_of_valence_states_at_300_K_per_cm3": 2.4e+20, "valence_top_at": "zone-boundary point k = (1, 0, −0.5)", "distance_to_the_next_valence_band_eV": 0.04}, "structure": {"cell": {"a": 11.287, "b": 6.633, "c": 9.571, "beta": 108.74}, "sites": [["Tl", "4i", 0.3983, 0, 0.1663], ["Hg", "4i", 0.134, 0, 0.4029], ["Pd", "2a", 0, 0, 0], ["Cl", "4i", 0.0849, 0, 0.6959], ["Cl", "4i", 0.3517, 0, 0.5068], ["Cl", "8j", 0.138, 0.2431, 0.1305]], "relaxed_in": "r²SCAN+rVV10", "starting_structure": "a measured one from the Crystallography Open Database"}, "ground_state": {"method": "r²SCAN+rVV10", "program": "dft", "energy_above_hull_meV_per_atom": 0, "magnetic_order": "none"}, "notes_on_the_results": {"notes": ["Electrons, whose edge lies at a point near k = (0, 0.48, 0.47): 0.86 mₑ along b, 17.5 at 13° from the normal to the bc plane and 210 at 13° from c, with a harmonic mean of 2.45. Their density-of-states mass, with all bands and valleys, is 7.37 mₑ. At the edge's own wavevector, the next band lies 1.17 eV higher. Among the states within 0.1 eV of the edge, that vertical distance falls to about 0.91 eV.", "HSE06 puts the valence top at zone-boundary point k = (1, 0, 0), so the holes' masses may differ from these."], "on_the_method": {"known_error": "We have no test on bands as narrow as its holes', whose masses depend strongly on the functional, and whose real carriers often hop as small polarons."}}, "run_times": {"this_property": ["r²SCAN+rVV10 single point with band energies, 5 runs (13 atoms, 30 k-points): from 8 s (bands at 57 k-points) to 32 s (bands at 282 k-points) on 16 vCPUs (AMD EPYC), summing to 2.0 min.", "r²SCAN+rVV10 single point with band energies (13 atoms, 30 k-points, bands at 1 k-point): 17 s on 4 vCPUs (AMD EPYC).", "BoltzTraP2, band interpolation and Boltzmann transport (13 atoms, 5 bands, 561 irreducible k-points): 7 s on 4 vCPUs (AMD EPYC).", "Together these used 33 vCPU-minutes."]}}